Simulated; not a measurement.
{"step": "Rh(EtCp)* → Rh(cyclo[C(CHCH3)CHCHCHCH])* + H*", "abbreviations": {"EtCp": "ethylcyclopentadienyl, C7H9"}, "face": "Rh(100)", "about": "Part of a network of reactions for the thermal atomic layer deposition of Rh on itself. The slab was cut from the crystal at rev-vdW-DF2's lattice (a = 3.811 Å), and is 7.6 Å thick, with its lowest 60% of atoms held. In rev-vdW-DF2 its surface energy is 14% above that of the lowest face that was tried, (111). In rev-vdW-DF2's tests of this slab with Cl, CO and an adatom, a finer k-mesh than the energies' moved an energy of adsorption by up to 0.01 eV (0.6%), a wider cell (where the site was the same) by 0.007 eV (0.4%), and more held layers by 0.02 eV (1.1%), where the percentages are of those energies' mean size.", "method": "Plane-wave PAW DFT in our DFT code. rev-vdW-DF2 made the structures and vibrations, from starts that learned potentials proposed, and r²SCAN+rVV10, optB88-vdW and RPBE are single points on those structures. optB88-vdW is close kin to rev-vdW-DF2, so their agreement shows little, and RPBE has no dispersion, so it binds large fragments too weakly. A star marks what is adsorbed. Each fragment is alone in its cell on a clean face, where a film that grows is crowded and rough. Energies are electronic, with no zero-point energy unless they say so. The slab is Rh80, with its lowest 48 atoms held, in a cell of 1.16 nm² by 25 Å, with a dipole correction. Its k-mesh is 2×2 shifted for structures and 3×3 for energies, which are extrapolated from a Gaussian smearing of 0.2 eV. Each energy had a search for lower electronic states. rev-vdW-DF2's also tested for a magnet, and the other methods have spin only where it found one. Wavenumbers are with the slab held still, so by the reduced mass the stretch of a bond to one of its atoms is too low, by up to about half where that atom is much the lighter. Reactants and products are each at their lowest found, and apart, from runs that aren't among those timed here. Atoms count as bonded within 1.22 times the sum of their covalent radii plus 0.1 Å, and hollows of different stacking aren't told apart.", "search": "The learned potential PET-MAD began 18 scans and 40 guesses with the bonds half made, and refined the lowest, which it also tried at 24 other places. Another learned potential climbed from 32 copies of the lowest tops. DFT tried 4 of the lowest paths, and a lower one may exist. Moves between sites and conformers are taken to be faster than the step. One calculator jumped between all these structures, which is the likely cause of any warning on its trajectory's energy.", "known_errors": ["Against 15 barriers of small molecules on Ru, Rh, Ir and NiAl, derived from measurements (three are those of functionals that match molecular beams, one of them RPBE), the mean absolute error was 0.41 eV (46% of the mean size) in rev-vdW-DF2, 0.50 (55%) in r²SCAN+rVV10, 0.35 (39%) in optB88-vdW and 0.16 (18%) in RPBE. On average rev-vdW-DF2 put the 7 from the gas 0.56 eV (77%) too low, the 5 splittings on the surface 0.29 eV (31%) too low and the 3 recombinations 0.28 eV (22%) too high. In rev-vdW-DF2, 29 differences between them of over 0.2 eV (0.87 on average) were 58% off, and 86% had the right sign. So rev-vdW-DF2 missed our pass mark (0.2 eV and 25%, with differences under 50% off and 85% right in sign). RPBE met it. Trends between faces are barely tested. No measured case had a halogen, a precursor or a large ligand, or was on Mo or a silicide.", "In all 26 whole reactions that were checked against tabulated enthalpies (of metal halides, carbonyls and RuO₄), all four methods put the way from the gaseous precursor to the film too far uphill, by a mean 1.6 to 1.9 eV a molecule (47% to 57% of the mean size). Their spread doesn't show this error, and how it's shared among the steps is unknown.", "A random 162 steps were searched again on PET-MAD alone, about three times as hard and from another seed. In rev-vdW-DF2 its top was over 0.1 eV lower (about 14% of a typical barrier) in 24, and that much higher in 11. Only 10 of the lower ones were converged saddles that lead to the products, and those were at most 0.5 eV lower.", "As a test of the program alone, VASP made r²SCAN+rVV10 single points on the same structures for 1099 steps of smaller fragments without spin. Its barriers differed from our DFT code's by a mean 0.004 eV (0.6% of their mean size), and by at most 0.03."], "outcome": "The top is a saddle that was converged on DFT's forces, with a negative curvature along its mode. DFT relaxations from its two sides gave the structures before and after it. Those could stop at 0.05 eV/Å, so either may be a shelf and no true minimum.", "top_above_the_reactants_eV": {"rev-vdW-DF2": 0.84, "r²SCAN+rVV10": 0.86, "optB88-vdW": 0.88, "RPBE": 1.08, "range": "0.24 eV, 26% of their mean size (0.04 eV without RPBE)"}, "reaction_energy_eV": {"rev-vdW-DF2": -0.61, "r²SCAN+rVV10": -0.8, "optB88-vdW": -0.47, "RPBE": 0.17, "range": "0.97 eV, 189% of their mean size (0.33 eV without RPBE)", "signs": "differ, but only by RPBE's"}, "rates": {"about": "By transition-state theory, at kT/h over the highest in free energy of the top and the two sides, with no tunnelling, diffusion or count of equivalent paths. Where two fragments meet, a constant is per site, and is to be multiplied by both coverages. The adsorbate's atoms vibrate harmonically on a rigid slab, with imaginary modes and those under 50 cm⁻¹ raised to that, which understates the entropy of what is loosely bound.", "°C": [200, 300, 400], "forward": {"rev-vdW-DF2_zero_point_change_to_the_top_eV": -0.21, "rev-vdW-DF2_prefactor_over_the_top_at_300_°C_per_s": "3.8e+12", "log10_rate_constant_per_s": {"rev-vdW-DF2": [5.9, 7.1, 8.0], "r²SCAN+rVV10": [5.6, 6.9, 7.8], "optB88-vdW": [5.4, 6.7, 7.7], "RPBE": [3.3, 5.0, 6.2], "range": [2.6, 2.1, 1.8], "range_without_RPBE": [0.5, 0.4, 0.3]}}, "backward": {"rev-vdW-DF2_zero_point_change_to_the_top_eV": 0.01, "rev-vdW-DF2_prefactor_over_the_top_at_300_°C_per_s": "3.1e+13", "log10_rate_constant_per_s": {"rev-vdW-DF2": [-2.0, 0.8, 2.7], "r²SCAN+rVV10": [-4.2, -1.1, 1.1], "optB88-vdW": [-0.9, 1.6, 3.4], "RPBE": [3.7, 5.5, 6.7], "range": [7.9, 6.6, 5.6], "range_without_RPBE": [3.3, 2.7, 2.3]}}}, "in_rev-vdW-DF2": {"apart": {"Rh(EtCp)*": "Rh to 4 Rh", "Rh(cyclo[C(CHCH3)CHCHCHCH])*": "Rh to 4 Rh; C to 1 Rh (×5)", "H*": "H to 2 Rh"}, "along_the_path": {"before": {"eV_against_the_top_on_the_structures_mesh": -0.82, "parting_C6–H8_Å": 1.11, "bonded": "Rh to 4 Rh"}, "top": {"eV_against_the_top_on_the_structures_mesh": 0.0, "parting_C6–H8_Å": 1.84, "bonded": "Rh to 4 Rh; H to 2 Rh"}, "after": {"eV_against_the_top_on_the_structures_mesh": -0.18, "parting_C6–H8_Å": 2.82, "bonded": "Rh to 4 Rh; H to 2 Rh"}}, "at_the_top": {"bonds_to_the_slab_Å": {"Rh1–Rh(s)": [2.56, 2.57, 2.59, 2.62], "H8–Rh(s)": [1.81, 1.82]}, "own_bonds_Å": {"C2–C6": 1.49, "Rh1–C9": 2.32, "C6–C9": 1.41, "Rh1–C10": 2.22, "C9–C10": 1.46, "Rh1–C12": 2.2, "C10–C12": 1.43, "Rh1–C14": 2.21, "C12–C14": 1.44, "Rh1–C16": 2.25, "C9–C16": 1.45, "C14–C16": 1.42}, "bader_charge_e": 0.15, "bader_charges_e": {"Rh1": 0.2, "C2": 0.03, "C6": -0.01, "C9": -0.03, "C10": -0.09, "C12": -0.07, "C14": -0.07, "C16": -0.08}, "work_function_eV": {"clean": 5.37, "with_it": 4.27}, "d_band_centre_of_the_bonded_atoms_when_clean_eV": -1.69, "largest_move_of_a_slab_atom_Å": 0.09, "wavenumbers_cm-1": "358i 51 64 69 117 123 130 145 156 215 288 319 333 427 448 542 569 603 664 782 785 800 802 849 875 881 928 984 1020 1032 1041 1079 1083 1185 1248 1301 1334 1347 1365 1397 1406 1412 1482 2878 2926 2980 3057 3131 3140 3149 3156", "structure_Å": "Rh1 0.00 0.00 1.76; C2 2.58 -3.14 3.22; H3 3.37 -3.59 2.59; H4 1.63 -3.61 2.93; H5 2.80 -3.43 4.27; C6 2.55 -1.66 3.09; H7 3.51 -1.14 3.14; H8 2.76 -1.56 1.26; C9 1.41 -0.88 3.38; C10 0.03 -1.33 3.54; H11 -0.30 -2.36 3.50; C12 -0.79 -0.20 3.80; H13 -1.86 -0.22 4.01; C14 0.04 0.98 3.74; H15 -0.30 2.00 3.89; C16 1.37 0.57 3.45; H17 2.23 1.22 3.33; Rh(s) -1.34 1.34 0.04; Rh(s) -1.33 -1.38 0.05; Rh(s) 1.38 1.35 0.04; Rh(s) 1.41 -1.42 0.07; Rh(s) 4.09 -1.38 0.02"}}, "doubts": ["Some of these results are doubtful; see the notes after them."], "notes_on_the_results": {"doubts": ["Rh(cyclo[C(CHCH3)CHCHCHCH])* has a ring that lies on the slab, and holds its Rh by only one carbon, so it's well on the way to splitting."]}, "run_times": ["a search for a fragment's poses with the learned potential PET-MAD (97 atoms): 887 s on 16 vCPUs (Intel Xeon).", "a search for a step's saddles with the learned potential PET-MAD (97 atoms): 1,150 s on 16 vCPUs (AMD EPYC).", "rev-vdW-DF2 search for a saddle and its ends in our DFT code, with the learned potential PET-MAD choosing the steps, 2 runs (97 atoms): 1,316 to 2,437 s each on 16 vCPUs (Intel Xeon).", "rev-vdW-DF2 relaxation of a slab in our DFT code (80 atoms): 67 s on 16 vCPUs (Intel Xeon).", "rev-vdW-DF2 single point on a slab in our DFT code, with a search for lower electronic states, 3 runs (80 to 97 atoms): 36 to 1,302 s each on 16 vCPUs (AMD EPYC).", "r²SCAN+rVV10 single point on a slab in our DFT code, with a search for lower electronic states, 2 runs (80 to 97 atoms): 157 to 603 s each on 16 vCPUs (AMD EPYC, Intel Xeon).", "optB88-vdW single point on a slab in our DFT code, with a search for lower electronic states, 2 runs (80 to 97 atoms): 115 to 129 s each on 16 vCPUs (Intel Xeon).", "RPBE single point on a slab in our DFT code, with a search for lower electronic states, 2 runs (80 to 97 atoms): 46 to 153 s each on 16 vCPUs (AMD EPYC, Intel Xeon).", "searches for saddles and their ends with a learned potential, and not DFT (97 atoms): 21 s on one shared H100.", "rev-vdW-DF2 force constants of an adsorbate by finite differences in our DFT code, 3 runs (97 atoms): 842 to 1,229 s each on 16 vCPUs (AMD EPYC, Intel Xeon)."]}